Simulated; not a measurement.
{"formula": "VWNi6", "space_group": "Pmm2", "property": "electric field gradients and quadrupole couplings", "method": {"name": "r²SCAN", "program": "our DFT code", "known_error": "In our tests on 74 crystals, none a known magnet or with a U, 83 quadrupole couplings lay typically 10% from the measured ones, but small ones can be far off, and in four salts with nearly degenerate d orbitals Fe's Mössbauer splittings were mostly 1.6 to 3 times too large."}, "notes": ["The gradients are for atoms at rest. Vzz is the tensor's principal value of largest size. A coupling is the size of eQVzz/h, for the isotope's tabulated quadrupole moment Q (Stone, IAEA, INDC(NDS)-0833, 2021). A site's number counts its element's sites in the structure's order.", "Spin–orbit coupling is left out, which can move the gradients at and beside W. In our tests it moved some heavy elements' by next to nothing, and Bi's in Bi₂Se₃ by over half.", "The gradient at Ni1, Ni2, Ni3 and Ni4 is less sure than the known error says. In our repeats of gradients over 0.3 × 10²¹ V/m² that passed our other checks, our DFT code's and VASP's sizes differed by over a quarter at 17 of 48 sites of Ni and 12 of 44 of Ir, against 4% of all others.", "We haven't compared a gradient at W with measurement, so the known error doesn't cover it.", "The gradients are those of the magnetic state, whose order, uneven filling of the orbitals or slight distortion can give a site a gradient or an asymmetry that the structure's symmetry forbids. Where it makes a site's atoms differ, the largest is given. An NQR line leaves out the hyperfine field of that order, which would split it."], "caution": "Some of these results are doubtful; see the notes after them.", "values": {"sites": {"V": {"Vzz_1e21_V_per_m2": 1.61, "asymmetry": 0.65, "Vzz_axis": "along b (towards a neighbouring Ni)", "isotope": "51V", "quadrupole_coupling_size_MHz": 2.03, "highest_NQR_line_MHz": 0.415}, "W": {"Vzz_1e21_V_per_m2": 7.63, "asymmetry": 0.42}, "Ni1": {"Vzz_1e21_V_per_m2": 3.6, "asymmetry": 0.44, "isotope": "61Ni", "quadrupole_coupling_size_MHz": 14.1, "highest_NQR_line_MHz": 7.28}, "Ni2": {"Vzz_1e21_V_per_m2": 4.94, "asymmetry": 0.47, "isotope": "61Ni", "quadrupole_coupling_size_MHz": 19.3, "highest_NQR_line_MHz": 10.0}, "Ni3": {"Vzz_1e21_V_per_m2": 0.77, "asymmetry": 0.64, "isotope": "61Ni", "quadrupole_coupling_size_MHz": 3.02, "highest_NQR_line_MHz": 1.61}, "Ni4": {"Vzz_1e21_V_per_m2": -0.98, "asymmetry": 0.69, "isotope": "61Ni", "quadrupole_coupling_size_MHz": 3.85, "highest_NQR_line_MHz": 2.07}}}, "structure": {"cell": {"a": 4.142, "b": 4.952, "c": 4.382}, "sites": [["V", "1a", 0, 0, 0], ["W", "1d", 0.5, 0.5, 0.305], ["Ni", "1b", 0, 0.5, 0.9825], ["Ni", "1c", 0.5, 0, 0.3144], ["Ni", "2g", 0, 0.2477, 0.4913], ["Ni", "2h", 0.5, 0.2462, 0.8109]], "relaxed_in": "r²SCAN", "starting_structure": "a calculated one, made by putting other elements into a structure from the Materials Project or the Crystallography Open Database and relaxing it with the learned potential PET-OMat"}, "ground_state": {"method": "r²SCAN", "program": "our DFT code", "energy_above_hull_meV_per_atom": 1, "magnetic_order": "antiferromagnetic", "kind_of_order_is_decided_in_this_method": false}, "notes_on_the_results": {"notes": ["By Löwdin's projections, V's d orbitals hold 3.96 electrons, and dxy + dx²−y² − (dxz + dyz)/2 − dz² is +0.04, with z along the axis of Vzz. These counts move charge from anions to cations, so they compare only between sites with like neighbours, and to about 0.03 electron. A positive imbalance makes Vzz more positive, but uneven p orbitals, which aren't counted, often outweigh it.", "At W, Ni1, Ni2, Ni3 and Ni4, a coarser mesh of k-points may change the gradient by up to a quarter, or by 0.04 × 10²¹ V/m² where it is small.", "The remaining notes are on the crystal's structure and ground state.", "The magnetic order is undecided, since the lowest states are too close to rank with confidence. Only some starts reach its moments, and DFT often gives such a metal moments that the real one lacks, so this one's may not be real."]}, "run_times": {"this_property": ["Our DFT code, r²SCAN single point with electric field gradients, 2 runs (16 atoms, spin-polarised): 2.2 min (500 k-points) and 3.7 min (990 k-points) on 16 vCPUs (AMD EPYC).", "Our DFT code, r²SCAN single point (16 atoms, 504 k-points, spin-polarised): 3.5 min on 16 vCPUs (AMD EPYC).", "Together these used 2.5 vCPU-hours."]}}